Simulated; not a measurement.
{"formula": "MgSO3", "space_group": "P2_1/c", "property": "electric field gradients and quadrupole couplings", "method": {"name": "r²SCAN", "program": "dft", "known_error": "In our tests on 74 crystals, 83 quadrupole couplings of various elements lay typically 10% from the measured ones, and within 25% four times in five, though small ones can be far off."}, "notes": ["The gradients are for atoms at rest. Vzz is the tensor's principal value of largest size. A coupling is the size of eQVzz/h, for the isotope's tabulated quadrupole moment Q (Stone, IAEA, INDC(NDS)-0833, 2021). A site's number counts its element's sites in the structure's order.", "The remaining notes are on the crystal's structure and ground state.", "The gap in r²SCAN is typically 20 to 30% too narrow, by our tests."], "structure": {"cell": {"a": 5.277, "b": 11.952, "c": 8.048, "beta": 100.59}, "sites": [["Mg", "4e", 0.1047, 0.2457, 0.1594], ["Mg", "4e", 0.3395, 0.5779, 0.1163], ["S", "4e", 0.0762, 0.5183, 0.7426], ["S", "4e", 0.4923, 0.6764, 0.5056], ["O", "4e", 0.0427, 0.5996, 0.2597], ["O", "4e", 0.1077, 0.0805, 0.6596], ["O", "4e", 0.277, 0.7338, -0.009], ["O", "4e", 0.255, 0.2396, 0.9248], ["O", "4e", 0.3273, 0.5131, 0.8732], ["O", "4e", 0.4605, 0.1608, 0.1763]], "relaxed_in": "r²SCAN", "starting_structure": "a calculated one from the Materials Project"}, "values": {"sites": {"Mg1": {"Vzz_1e21_V_per_m2": -1.12, "asymmetry": 0.73, "Vzz_axis": "at 34° to its shortest bond (to O)", "isotope": "25Mg", "quadrupole_coupling_size_MHz": 5.41, "highest_NQR_line_MHz": 1.49}, "Mg2": {"Vzz_1e21_V_per_m2": -1.36, "asymmetry": 0.69, "Vzz_axis": "at 41° to its shortest bond (to O)", "isotope": "25Mg", "quadrupole_coupling_size_MHz": 6.57, "highest_NQR_line_MHz": 1.83}, "S1": {"Vzz_1e21_V_per_m2": -21.9, "asymmetry": 0.01, "isotope": "33S", "quadrupole_coupling_size_MHz": 36.7, "highest_NQR_line_MHz": 18.4}, "S2": {"Vzz_1e21_V_per_m2": -21.7, "asymmetry": 0.02, "isotope": "33S", "quadrupole_coupling_size_MHz": 36.5, "highest_NQR_line_MHz": 18.2}, "O1": {"Vzz_1e21_V_per_m2": 12.7, "asymmetry": 0.28, "isotope": "17O", "quadrupole_coupling_size_MHz": 7.86, "highest_NQR_line_MHz": 2.32}, "O2": {"Vzz_1e21_V_per_m2": 12.9, "asymmetry": 0.32, "isotope": "17O", "quadrupole_coupling_size_MHz": 7.97, "highest_NQR_line_MHz": 2.34}, "O3": {"Vzz_1e21_V_per_m2": 12.9, "asymmetry": 0.38, "isotope": "17O", "quadrupole_coupling_size_MHz": 7.97, "highest_NQR_line_MHz": 2.33}, "O4": {"Vzz_1e21_V_per_m2": 13.1, "asymmetry": 0.17, "isotope": "17O", "quadrupole_coupling_size_MHz": 8.14, "highest_NQR_line_MHz": 2.43}, "O5": {"Vzz_1e21_V_per_m2": 12.7, "asymmetry": 0.25, "isotope": "17O", "quadrupole_coupling_size_MHz": 7.84, "highest_NQR_line_MHz": 2.32}, "O6": {"Vzz_1e21_V_per_m2": 13.0, "asymmetry": 0.11, "isotope": "17O", "quadrupole_coupling_size_MHz": 8.04, "highest_NQR_line_MHz": 2.41}}}, "ground_state": {"method": "r²SCAN", "program": "dft", "energy_above_hull_meV_per_atom": 91, "magnetic_order": "none"}, "notes_on_the_results": {"notes": ["The remaining notes are on the crystal's structure and ground state.", "Another structure of this formula, one from the Materials Project in space group R-3, lies 15 meV per atom below the crystal."]}, "run_times": {"this_property": ["r²SCAN single point with electric field gradients (40 atoms, 84 k-points): 24 s on 16 vCPUs (Intel Xeon)."]}}